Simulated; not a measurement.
{"formula": "AuInS2", "space_group": "R-3m", "property": "band gap under pressure", "method": {"name": "r²SCAN, from cells of slightly less and more volume with the shape and atoms relaxed, at 0 K", "program": "dft", "known_error": "In our tests of r²SCAN on nine mostly stiff crystals without moments, the gap's dE/d ln V was on average 1.0 eV from the measured one and its dE/dP 7 meV per GPa, though a soft crystal's error per GPa can be many times that."}, "notes": ["The slopes leave out spin–orbit coupling, which can change them.", "The remaining notes are on the crystal's structure and ground state.", "The gap in r²SCAN is typically 20 to 30% too narrow, by our tests."], "caution": "Some of these results are doubtful; see the notes after them.", "values": {"gap_slope_with_pressure_meV_per_GPa": null, "gap_slope_with_log_volume_eV": null, "least_direct_gap_slope_with_log_volume_eV": null, "hydrostatic_bulk_modulus_GPa": 58.8}, "structure": {"cell": {"a": 3.882, "c": 21.91}, "sites": [["Au", "3a", 0, 0, 0], ["In", "3b", 0, 0, 0.5], ["S", "6c", 0, 0, 0.1042]], "relaxed_in": "r²SCAN", "starting_structure": "a calculated one from the Open Quantum Materials Database"}, "ground_state": {"method": "r²SCAN", "program": "dft", "energy_above_hull_meV_per_atom": 0, "band_gap_eV": 1.26, "band_gap_with_spin_orbit_eV": 1.26, "magnetic_order": "none"}, "notes_on_the_results": {"notes": ["With 2% less and more volume (steps of 0.02 in ln V), and the shape and atoms relaxed, the pressure changes by +1.22 and −1.13 GPa, which is a bulk modulus of 58.8 GPa. Each 1% of volume changes a by 0.49% and c by 0.02%.", "The r²SCAN gap changes by +84 meV when squeezed and by −93 meV when stretched. Those make no single slope. The squeezed side alone gives a dE/d ln V of −4.19 eV and the stretched side −4.63, and neither counts as a result.", "The least direct gap changes by +65 meV when squeezed and by −75 meV when stretched. Those make no single slope. The squeezed side alone gives a dE/d ln V of −3.23 eV and the stretched side −3.74, and neither counts as a result."]}, "run_times": {"this_property": ["r²SCAN relaxation in a fixed cell, 5 runs (4 atoms, 400 k-points): from 9 s (1 step) to 13 s (3 steps) on 4 vCPUs (AMD EPYC), summing to 53 s.", "r²SCAN single point with band energies, 3 runs (4 atoms, 108 k-points): from 6 s (bands at 48 k-points) to 8 s (bands at 47 k-points) on 4 vCPUs (AMD EPYC), summing to 20 s.", "Together these used 4.9 vCPU-minutes."]}}